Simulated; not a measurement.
{"formula": "Bi12NiO20", "space_group": "I23", "property": "magnetic ground state among collinear orders", "method": {"name": "r²SCAN", "program": "dft", "known_error": "On oxides and halides that come out as metals without a U in our tests, it told rightly whether a magnet has a net moment or is an antiferromagnet in 25 of 44, and gave moments to 32 of 38 that have no magnetic order. Its competing phases and elements may have used any of our builds. Put on one zero, their energies agreed within 0.13 meV per atom in nine of ten, but about one magnetic run in fifty ended in another state."}, "notes": ["The moments are spins alone, and a site's is that within a sphere whose radius is about 0.4 of its atom's shortest bond.", "A label such as O2 counts that element's sites, in the structure's order.", "The values with spin–orbit coupling rest on a further run, with no atom moved and the spins started along c. All the others leave it out.", "Without a U, r²SCAN can turn an insulating oxide or halide with moments into a metal.", "r²SCAN can give a metal moments that are too large, or that the real one lacks, and can choose the wrong order."], "caution": "Some of these results are doubtful; see the notes after them.", "structure": {"cell": {"a": 10.177}, "sites": [["Bi", "24f", 0.0159, 0.1763, 0.3179], ["Ni", "2a", 0, 0, 0], ["O", "8c", 0.1957, 0.1957, 0.1957], ["O", "8c", 0.3971, 0.3971, 0.3971], ["O", "24f", 0.0122, 0.3672, 0.7485]], "relaxed_in": "r²SCAN", "starting_structure": "a calculated one from the Alexandria database"}, "values": {"magnetic_order": "ferromagnetic", "kind_of_order_is_decided_in_this_method": false, "net_moment_μB_per_formula_unit": 4.0, "magnetisation_T": 0.088, "site_moments_μB": {"Ni": 1.96, "O2": 0.37}, "spin_polarisation_at_fermi_level_percent": -100, "whole_band_gap_of_the_insulating_spin_eV": 2.95, "with_spin_orbit": {"sizes_of_spin_moments_μB": {"Ni": 1.96, "O": {"from": 0.0, "to": 0.38}}, "net_spin_moment_μB_per_formula_unit": 3.99}, "without_it_on_the_same_k_points": {"sizes_of_spin_moments_μB": {"Ni": 1.96, "O": {"from": 0.0, "to": 0.37}}, "net_spin_moment_μB_per_formula_unit": 4.0}, "list_of_orders_from_another_structure_or_filling": [{"order": "parallel spins", "energy_meV_per_magnetic_atom": 0}, {"order": "spins opposed in half of the Ni–Ni pairs at 8.81 Å", "energy_meV_per_magnetic_atom": 1.7}, {"order": "spins opposed in all of the Ni–Ni pairs at 8.81 Å", "energy_meV_per_magnetic_atom": 3.3}]}, "ground_state": {"method": "r²SCAN", "program": "dft", "energy_above_hull_meV_per_atom": 27}, "notes_on_the_results": {"notes": ["By their coarse meshes of k-points, the list's energies can be several meV off.", "The runs in the list of orders had another structure, spin state or filling of the orbitals than the ground state, so their energies don't measure the coupling of its spins.", "The polarisation is averaged over about 0.1 eV, and is negative since it favours the minority spin.", "The magnetic order is undecided, since the lowest states are too close to rank with confidence. One of them has opposed spins and no net moment, and the values are for another.", "This is the lowest state found from 11 collinear starts. The list's distances and energies, per Ni, are from rougher runs with fewer k-points, on one structure close to the final one. With the two compared states relaxed and with the full k-points, the best other state lies 1.8 meV per Ni higher.", "Parallel spins gain 34 meV per Ni on leaving the crystal's symmetry, under which the electrons share a degenerate level's orbitals equally. That comes from filling some of those orbitals rather than others, together with the distortion, and mostly from the filling if the atoms hardly move.", "A distortion to a lower symmetry strains the crystal by up to 0.2% and shifts atoms by up to 0.04 Å, which is averaged out in the structure that is given.", "Other spin states of Ni were relaxed from the one that is given, of a net 4 μB per Ni, with any net moment held. They kept its symmetry, so another distortion could lower them. The state without spin polarisation lies 741 meV per Ni higher. The state of 2 μB lies 81 meV per Ni higher.", "The ground state's Fermi level lies about 0.2 eV below a gap of about 1.1 eV, with 1 hole between them for every 33 atoms. It is a half-metal, with its gap in the majority spin."]}}